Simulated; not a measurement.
{"material": "amorphous Nb₃₉Si₃₇Ge₂₄ oxide", "family": "optical oxide films and glasses", "design": {"base": "Si", "second": "Nb", "second_percent": 39, "third": "Ge", "third_percent": 24, "fourth": null, "fourth_percent": 0}, "nominal_atomic_percent": {"Ge": 7.51, "Nb": 12.21, "O": 68.7, "Si": 11.58}, "method": "One cell of this glass, which learned potentials quenched from the melt and DFT then relaxed. One cell's values scatter about the glass's. Springs kept the hot anions from pairing. So fast a quench leaves more disorder than a real glass has, and the composition may really crystallise or unmix. VASP then calculated the cells in r²SCAN+rVV10 at one k-point, without spin. A learned potential proposes how the ions follow a strain or a field, and directions in which it slides are pinned. That can leave one cell's modulus a fifth too high. The moduli are Voigt's averages, an upper bound. Neighbours are counted within 1.32 times the cation's usual distance to its three nearest anions, and their means are over the cations. The mean bond length averages each kind of bond's median. The formation energy is from the elements' crystals and molecules, with no correction. The electrons' responses are plain r²SCAN's. The spectrum is of independent electrons on a finer mesh, with the empty bands raised by HSE06's shift. Tauc's line is fitted where α is 30,000 to 200,000 per cm, and no gap is given where it ends well below the cells' lowest transitions. The index is at 633 nm, from ε∞ in a finite field, with that spectrum's dispersion.", "check_against_measurements": {"summary": "Against measurements on dense films and bulk glasses of oxides and oxynitrides, this method's mean error, and its root-mean-square error in a change, were: density 1% low and 5% (45 cases); Young's modulus 18% low and 21% (29 cases); index 1% high and 3% (34 cases); dielectric constant κ 3% low and 37% (76 cases); Tauc gap 13% low and 23% (31 cases, and 1 with no value). Over amorphous materials of all sorts, they were 1% high and 2% for 50 bond lengths, and 1% high and 13% for 53 coordination numbers. No formation energy or thermal conductivity was compared.", "properties": {"density": {"bar": "met", "least_change_taken_as_resolved": "12%"}, "Young's modulus": {"bar": "missed, with an error in a change of 21% (23% among films), against a bar of 11% and 64% for predicting no change", "least_change_taken_as_resolved": "26%"}, "refractive index": {"bar": "missed, with an error in a change of 4.1% among films, against a bar of 3.5% and 19% for predicting no change", "least_change_taken_as_resolved": "7%"}, "dielectric constant κ": {"bar": "missed, with an error in a change of 37% (45% among films), against a bar of 15% and 90% for predicting no change", "least_change_taken_as_resolved": "57%"}, "Tauc gap": {"bar": "missed, with an error in a change of 23%, against a bar of 9% and 39% for predicting no change", "least_change_taken_as_resolved": "26%"}, "mean bond length": {"bar": "missed, with an error in a change of 2.7% among films, against a bar of 2% and 22% for predicting no change", "least_change_taken_as_resolved": "4%"}, "mean coordination number": {"bar": "missed, with an error in a change of 13% (15% among films), against a bar of 10% and 69% for predicting no change", "least_change_taken_as_resolved": "17%"}}}, "atoms_in_the_cell": {"Ge": 7, "Nb": 12, "O": 66, "Si": 11}, "density_g_per_cm3": 3.067, "youngs_modulus_gpa": 45.685, "mean_coordination": 4.433, "mean_bond_length_angstrom": 1.777, "formation_energy_ev_per_atom": -2.598, "bulk_modulus_gpa": 33.453, "shear_modulus_gpa": 17.953, "failures": [], "structure_from_the_learned_potential": {"cubic_cell_side_angstrom": 11.726, "positions_angstrom": {"Ge": [[8.941, 4.145, 0.885], [2.97, 3.436, 10.022], [3.425, 8.549, 11.593], [7.246, 6.747, 5.972], [9.415, 4.6, 5.36], [0.033, 3.232, 0.962], [9.876, 11.524, 6.787]], "Nb": [[0.172, 0.332, 2.247], [9.773, 8.06, 10.251], [2.611, 10.141, 8.793], [0.928, 0.77, 7.016], [5.667, 10.838, 1.558], [3.158, 0.012, 4.263], [1.229, 7.706, 6.421], [9.761, 1.362, 4.084], [4.595, 9.112, 6.15], [6.999, 0.429, 6.435], [6.96, 5.645, 9.145], [0.552, 4.371, 7.488]], "O": [[3.237, 7.889, 6.444], [0.111, 4.098, 11.159], [6.057, 1.364, 7.847], [6.545, 0.612, 0.843], [8.14, 5.194, 6.418], [10.867, 0.935, 5.79], [3.364, 4.47, 11.441], [10.414, 3.963, 1.788], [11.097, 7.524, 7.079], [8.594, 0.204, 5.255], [4.023, 7.061, 0.488], [8.518, 7.903, 6.313], [8.455, 6.627, 9.515], [11.192, 9.169, 10.776], [3.525, 8.759, 9.889], [3.872, 1.619, 4.94], [4.243, 10.04, 7.777], [10.91, 4.351, 6.185], [8.046, 5.195, 1.93], [2.056, 0.206, 2.788], [11.262, 0.048, 8.016], [0.288, 10.633, 1.007], [2.492, 2.215, 11.262], [6.429, 1.862, 5.234], [3.708, 9.985, 4.7], [4.921, 3.425, 6.69], [9.476, 8.874, 8.613], [1.576, 3.587, 1.686], [8.704, 7.639, 2.437], [6.491, 2.771, 2.419], [1.661, 10.608, 10.422], [2.321, 0.258, 8.184], [7.172, 6.313, 4.205], [8.432, 0.069, 7.734], [4.019, 2.836, 1.782], [1.722, 11.669, 5.481], [1.767, 8.609, 0.374], [4.928, 3.871, 4.071], [8.127, 2.67, 0.451], [5.886, 5.791, 10.723], [9.697, 5.719, 4.031], [6.52, 7.336, 0.972], [1.878, 4.153, 8.922], [8.586, 8.559, 11.654], [7.095, 9.671, 1.877], [0.973, 8.152, 4.803], [4.869, 11.514, 2.997], [1.411, 9.291, 7.747], [9.073, 3.026, 4.666], [9.254, 4.661, 10.971], [6.746, 3.815, 8.677], [10.573, 11.33, 3.228], [6.323, 6.479, 7.667], [8.527, 1.165, 2.591], [10.221, 9.885, 6.302], [11.508, 1.524, 0.767], [5.319, 5.09, 1.641], [1.11, 2.61, 6.949], [10.931, 6.584, 10.532], [1.454, 5.767, 6.7], [4.403, 9.905, 0.562], [6.024, 10.712, 6.029], [5.923, 7.946, 5.67], [11.408, 1.94, 3.364], [4.385, 2.847, 9.234], [10.889, 4.624, 8.799]], "Si": [[0.792, 9.773, 11.493], [7.763, 8.286, 1.306], [8.411, 6.211, 3.177], [5.067, 2.731, 5.226], [9.816, 8.503, 7.024], [5.416, 6.247, 0.512], [5.53, 2.862, 8.107], [2.866, 3.28, 0.754], [5.199, 3.712, 2.477], [10.743, 4.972, 10.361], [7.434, 1.774, 1.6]]}}, "structure_relaxed_by_dft": {"cubic_cell_side_angstrom": 11.739, "positions_angstrom": {"Ge": [[8.935, 4.153, 0.888], [2.97, 3.455, 10.032], [3.435, 8.563, 11.598], [7.255, 6.74, 6.001], [9.429, 4.596, 5.366], [0.013, 3.224, 0.968], [9.894, 11.536, 6.793]], "Nb": [[0.171, 0.324, 2.254], [9.787, 8.066, 10.261], [2.61, 10.168, 8.806], [0.927, 0.775, 7.035], [5.672, 10.854, 1.558], [3.17, 0.013, 4.272], [1.253, 7.718, 6.437], [9.769, 1.346, 4.083], [4.608, 9.139, 6.161], [7.002, 0.444, 6.431], [6.997, 5.633, 9.165], [0.546, 4.388, 7.502]], "O": [[3.25, 7.915, 6.456], [0.076, 4.081, 11.17], [6.049, 1.362, 7.842], [6.549, 0.608, 0.832], [8.154, 5.18, 6.433], [10.894, 0.92, 5.782], [3.351, 4.49, 11.455], [10.409, 3.961, 1.797], [11.131, 7.543, 7.105], [8.607, 0.203, 5.256], [4.036, 7.063, 0.453], [8.547, 7.878, 6.342], [8.491, 6.635, 9.504], [11.213, 9.167, 10.785], [3.532, 8.781, 9.889], [3.881, 1.632, 4.939], [4.239, 10.069, 7.78], [10.933, 4.362, 6.185], [8.044, 5.197, 1.947], [2.057, 0.207, 2.805], [11.269, 0.044, 8.028], [0.288, 10.642, 1.014], [2.503, 2.221, 11.268], [6.449, 1.873, 5.228], [3.702, 9.995, 4.704], [4.94, 3.433, 6.691], [9.486, 8.902, 8.625], [1.563, 3.58, 1.68], [8.701, 7.642, 2.45], [6.486, 2.766, 2.404], [1.661, 10.612, 10.438], [2.308, 0.276, 8.217], [7.174, 6.313, 4.23], [8.439, 0.102, 7.73], [4.01, 2.857, 1.786], [1.748, 11.697, 5.51], [1.777, 8.62, 0.381], [4.951, 3.884, 4.07], [8.128, 2.677, 0.437], [5.914, 5.774, 10.729], [9.705, 5.719, 4.037], [6.536, 7.337, 0.95], [1.871, 4.182, 8.942], [8.611, 8.554, 11.674], [7.098, 9.681, 1.875], [0.987, 8.188, 4.824], [4.887, 11.521, 3.018], [1.41, 9.3, 7.771], [9.093, 3.014, 4.682], [9.241, 4.679, 10.983], [6.773, 3.805, 8.678], [10.576, 11.335, 3.236], [6.337, 6.453, 7.688], [8.536, 1.182, 2.583], [10.219, 9.892, 6.304], [11.525, 1.51, 0.766], [5.33, 5.096, 1.63], [1.1, 2.616, 6.981], [10.945, 6.588, 10.558], [1.465, 5.779, 6.725], [4.416, 9.918, 0.557], [6.013, 10.742, 6.021], [5.945, 7.967, 5.716], [11.423, 1.935, 3.354], [4.392, 2.883, 9.239], [10.89, 4.639, 8.804]], "Si": [[0.791, 9.776, 11.512], [7.77, 8.292, 1.308], [8.411, 6.216, 3.192], [5.077, 2.739, 5.223], [9.837, 8.509, 7.044], [5.429, 6.25, 0.497], [5.541, 2.871, 8.114], [2.859, 3.291, 0.751], [5.205, 3.721, 2.471], [10.738, 4.981, 10.37], [7.437, 1.774, 1.584]]}}, "run_times": ["melt and quench on the learned potential PET-MAD-S 1.6 (with VASP's single points, to correct its pressure), 6 runs (96 to 102 atoms): 5,514 to 11,146 s each on 4 vCPUs (AMD EPYC, Intel Xeon).", "r²SCAN+rVV10 relaxation in VASP, 6 runs (96 to 102 atoms): 567 to 1,119 s each on 16 vCPUs (AMD EPYC, Intel Xeon).", "r²SCAN response to a field in VASP, 4 runs (96 to 102 atoms): 1,977 to 4,292 s each on 16 vCPUs (AMD EPYC).", "r²SCAN response to a field in VASP (again, by damped steps, as the Born charges had missed their sum rule), 4 runs (96 to 102 atoms): 2,355 to 4,801 s each on 16 vCPUs (AMD EPYC, Intel Xeon).", "r²SCAN+rVV10 force constants in VASP, 4 runs (96 to 102 atoms): 1,038 to 2,341 s each on 16 vCPUs (AMD EPYC, Intel Xeon).", "r²SCAN+rVV10 elastic constants in VASP, 6 runs (96 to 102 atoms): 1,551 to 2,883 s each on 16 vCPUs (AMD EPYC).", "HSE06 levels in VASP, 4 runs (96 to 102 atoms): 155 to 336 s each on 16 vCPUs (AMD EPYC, Intel Xeon).", "r²SCAN optical spectrum in VASP, 4 runs (96 to 102 atoms): 669 to 897 s each on 16 vCPUs (AMD EPYC, Intel Xeon)."]}